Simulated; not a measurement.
{"material": "amorphous SiO₂/largely crystalline HfO₂ with an oxide layer of 75% Ga and 25% La", "family": "dipole layers between amorphous silica and largely crystalline hafnia", "design": {"dopant": "Ga", "codopant": "La", "share": 25}, "added_cations_1e14_per_cm2": {"Ga": 5.44, "La": 1.81}, "method": "Learned potentials made this structure. NEP89 quenched the two films, and PET-MAD relaxed them, and then, with every mass set to 25 u, melted the middle of the stack at 5000 K, held it at 3200 K for 4.5 ps, cooled it to 1400 K in 9 ps and then to 100 K, and relaxed it. r²SCAN at 500 eV (PAW, Γ point, dipole correction) then relaxed it for up to 12 steps, towards 0.12 eV/Å. Atoms tagged 0 stayed where the potentials put them, and those tagged 2 moved as one body. The undoped stacks' and crystalline oxides' values were calculated beforehand in the DFT code, with the same PAW files. A threshold shift is the vacuum step of a blank, which is the same stack with a layer of HfO₂, less this stack's.", "check_against_measurements": "This method missed its check: for six elements, differences between mean shifts were 0.32 V off, where 0.25 was allowed and predicting no change gives 0.44. That supports a large change's direction, and not its size. The other quantities are unchecked. No measured shift was compared for Ga.", "limits": "There is no silicon channel, gate metal or fixed charge, and the layer was put at the interface by hand. The potentials have no explicit long-range electrostatics. PET-MAD's energies favour large dipoles more than r²SCAN's do, so it probably exaggerates differences between layers. The slab's free faces can set its gap. The melt's height is fixed by an assumed volume for each oxide, which the added thickness mostly repeats.", "note": "This is one small glass. Its step scatters from glass to glass by 0.6 to 1.2 V, depending on the layer, so only the mean of many is a prediction. A state's shares are as the DFT code divides it among the atoms, and another division would give other shares.", "zero_of_the_shifts": "The blank only adds HfO₂ to HfO₂, which should shift nothing, yet its vacuum step lies 0.26 ± 0.05 V from that of the stack with no layer, for an unknown cause. So the zero of these shifts is unsure by about that much, and those from the blank were mostly more negative than the measured ones. This layer's mean shift is negative from the blank and positive from the stack with no layer, so the calculation doesn't show which way it moves a threshold.", "threshold_shift_of_all_cells_V": {"mean": -0.151, "standard_error": 0.07, "cells": 128, "mean_from_the_stack_with_no_layer": 0.114}, "r2SCAN": {"vacuum_step_hafnia_less_silica_eV": -1.582, "slab_gap_eV": 4.293, "highest_filled_state_shares": {"Si": 0.0, "O": 0.95, "Hf": 0.02, "Ga": 0.04, "La": 0.0}, "lowest_empty_state_shares": {"Si": 0.0, "O": 0.42, "Hf": 0.53, "Ga": 0.03, "La": 0.01}, "threshold_shift_V": -0.259, "largest_force_left_eV_per_angstrom": 0.051, "dopants": {"Ga": {"effective_coordination_number": 4.1, "oxygen_bond_angstrom": 1.86, "share_of_its_oxygens_on_Si": 0.25, "share_of_its_oxygens_on_Hf": 0.7}, "La": {"effective_coordination_number": 6.53, "oxygen_bond_angstrom": 2.47, "share_of_its_oxygens_on_Si": 0.36, "share_of_its_oxygens_on_Hf": 0.71}}, "Si_O_Si_bridges": 45, "oxygens_on_one_Si": 7, "O_O_bonds": 0}, "structure_from_the_learned_potentials": {"cell_angstrom": [10.5, 10.5, 29.0], "elements": "Si O O O O Si Si O O O Si O Si O O Si Si O Si Si O O O O O O O Si O O Si O O O O O O O Si O Si Si O O Si O Si O O O O Si O O O O Si O O O Si O O Si O O Si O O Si Si Si O O O O Hf O O Hf Hf O O O O O Hf O O O O O Hf O O O Hf O O O O O O Hf O O Hf Hf Hf O O O O O Hf O O Hf Hf Hf O O Hf O O Hf O O O O Hf Hf O O Hf O Hf O Hf Hf O Hf Hf O Ga O O O O O Ga O La Ga O O Ga O O La O O Ga Ga", "tags": "11111010010010001101010101001101001111001001101010010010000111100101101111211121121112111212112221221111212212122111111222222121212211222212222211111111111111111111", "positions_angstrom": [[7.489, 5.006, 11.44], [4.707, 2.26, 15.307], [2.056, 8.359, 11.68], [0.567, 1.793, 13.694], [7.209, 4.95, 13.001], [1.683, 9.349, 6.084], [9.051, 6.989, 9.779], [3.358, 4.165, 8.68], [4.925, 0.256, 5.841], [8.482, 8.444, 10.327], [9.61, 0.079, 6.268], [5.833, 0.377, 8.308], [3.41, 1.79, 11.491], [0.012, 7.313, 8.96], [5.95, 8.423, 5.512], [5.747, 9.278, 8.578], [8.242, 2.066, 10.25], [2.203, 2.835, 11.673], [7.364, 8.308, 6.356], [4.611, 6.136, 11.288], [2.105, 6.207, 7.927], [2.331, 6.93, 13.967], [8.967, 1.576, 6.09], [7.607, 3.484, 10.764], [4.511, 8.769, 7.633], [5.919, 9.071, 10.176], [7.072, 8.589, 7.939], [4.584, 9.181, 6.038], [7.582, 0.585, 10.512], [4.593, 2.063, 12.569], [1.116, 0.447, 8.389], [3.758, 4.92, 12.003], [8.209, 4.13, 6.78], [3.106, 8.949, 5.361], [7.232, 9.483, 12.509], [0.348, 10.211, 12.237], [4.42, 7.4, 12.316], [6.121, 5.747, 10.885], [8.014, 2.541, 7.012], [8.266, 6.064, 8.68], [5.296, 1.646, 13.963], [0.682, 6.831, 7.555], [0.907, 7.991, 6.477], [2.869, 0.312, 11.788], [7.35, 9.504, 10.888], [1.533, 2.036, 8.374], [10.043, 1.071, 12.626], [8.243, 2.182, 8.584], [1.643, 5.121, 10.47], [2.145, 10.183, 7.396], [6.48, 2.259, 6.604], [1.638, 9.876, 11.326], [10.131, 0.107, 7.826], [10.202, 5.732, 6.899], [2.375, 3.617, 15.591], [7.892, 6.78, 6.187], [8.597, 5.654, 7.131], [3.987, 2.076, 7.414], [8.492, 9.428, 5.948], [8.81, 5.952, 11.05], [2.196, 4.442, 11.865], [3.831, 6.445, 9.888], [9.577, 1.887, 11.278], [5.31, 1.259, 7.045], [0.48, 10.253, 5.39], [3.775, 1.899, 9.926], [3.064, 2.584, 8.612], [1.268, 10.236, 9.816], [3.153, 9.251, 13.913], [2.675, 5.5, 9.247], [3.006, 7.933, 12.948], [7.329, 10.475, 13.821], [7.55, 9.917, 15.38], [0.337, 2.558, 19.415], [1.925, 9.251, 21.826], [9.04, 7.916, 17.6], [7.192, 8.655, 16.998], [5.843, 2.49, 17.948], [8.923, 9.251, 21.824], [5.524, 6.528, 19.531], [1.797, 6.502, 19.524], [3.675, 8.925, 23.638], [3.642, 5.801, 20.092], [9.061, 3.648, 14.518], [0.195, 0.018, 19.972], [1.92, 1.278, 21.624], [0.142, 4.115, 18.102], [0.123, 5.273, 19.996], [1.409, 0.276, 17.709], [5.424, 3.999, 21.824], [9.028, 0.101, 17.863], [8.925, 4.003, 21.828], [4.055, 3.476, 16.838], [4.487, 7.658, 18.189], [3.674, 1.232, 23.578], [0.173, 6.484, 23.589], [3.676, 10.364, 22.108], [7.122, 7.867, 19.658], [7.174, 6.483, 23.584], [1.925, 4.003, 21.823], [3.134, 2.465, 18.312], [7.25, 0.499, 20.009], [3.709, 10.499, 19.636], [5.561, 0.938, 19.127], [0.177, 3.673, 23.637], [7.147, 5.217, 19.936], [5.424, 7.778, 23.214], [0.173, 10.366, 22.109], [7.08, 4.354, 17.96], [7.173, 3.673, 23.639], [10.488, 2.728, 16.559], [0.173, 8.926, 23.637], [8.922, 1.279, 21.627], [3.534, 9.958, 16.455], [0.484, 3.553, 14.717], [10.458, 7.787, 19.699], [2.007, 8.306, 18.554], [9.072, 1.296, 19.483], [8.771, 6.734, 19.459], [8.923, 7.779, 23.215], [8.925, 6.53, 21.63], [3.675, 6.483, 23.586], [5.423, 2.527, 23.214], [5.422, 1.278, 21.628], [0.174, 1.233, 23.58], [1.907, 1.31, 19.336], [7.172, 8.924, 23.638], [0.436, 8.662, 16.124], [5.422, 6.526, 21.63], [1.796, 5.19, 18.037], [8.924, 2.528, 23.213], [1.923, 7.78, 23.218], [8.401, 2.815, 18.376], [5.964, 10.011, 17.848], [0.174, 5.118, 22.115], [5.425, 9.249, 21.822], [3.675, 5.116, 22.113], [7.175, 1.232, 23.585], [0.11, 9.199, 18.236], [7.175, 5.115, 22.112], [1.923, 6.53, 21.633], [1.924, 2.528, 23.21], [7.175, 10.366, 22.111], [3.674, 3.674, 23.638], [3.532, 9.226, 18.135], [5.461, 10.477, 14.037], [6.75, 6.564, 17.524], [5.654, 7.996, 15.688], [1.341, 4.668, 13.202], [4.029, 5.42, 15.796], [7.896, 5.085, 14.645], [8.39, 6.778, 15.137], [8.266, 1.915, 16.041], [4.564, 9.301, 15.099], [8.944, 0.49, 13.67], [9.02, 5.294, 17.933], [9.955, 7.068, 15.955], [0.526, 5.558, 15.723], [5.058, 4.905, 18.078], [1.522, 10.474, 15.337], [6.998, 4.117, 16.004], [6.934, 1.691, 13.861], [2.336, 5.528, 15.07], [5.049, 6.548, 16.727]]}, "structure_after_r2SCAN": {"cell_angstrom": [10.5, 10.5, 29.0], "elements": "Si O O O O Si Si O O O Si O Si O O Si Si O Si Si O O O O O O O Si O O Si O O O O O O O Si O Si Si O O Si O Si O O O O Si O O O O Si O O O Si O O Si O O Si O O Si Si Si O O O O Hf O O Hf Hf O O O O O Hf O O O O O Hf O O O Hf O O O O O O Hf O O Hf Hf Hf O O O O O Hf O O Hf Hf Hf O O Hf O O Hf O O O O Hf Hf O O Hf O Hf O Hf Hf O Hf Hf O Ga O O O O O Ga O La Ga O O Ga O O La O O Ga Ga", "tags": "11111010010010001101010101001101001111001001101010010010000111100101101111211121121112111212112221221111212212122111111222222121212211222212222211111111111111111111", "positions_angstrom": [[7.487, 4.984, 11.323], [4.863, 2.345, 15.112], [2.166, 8.336, 11.542], [0.661, 1.786, 13.537], [7.046, 4.958, 12.851], [1.683, 9.349, 6.084], [9.065, 6.976, 9.772], [3.358, 4.165, 8.68], [4.925, 0.256, 5.841], [8.497, 8.425, 10.301], [9.61, 0.079, 6.268], [5.833, 0.377, 8.308], [3.42, 1.796, 11.414], [0.012, 7.313, 8.96], [5.95, 8.423, 5.512], [5.747, 9.278, 8.578], [8.263, 2.025, 10.223], [2.209, 2.846, 11.546], [7.364, 8.308, 6.356], [4.688, 6.104, 11.168], [2.105, 6.207, 7.927], [2.348, 6.966, 13.851], [8.967, 1.576, 6.09], [7.655, 3.445, 10.739], [4.511, 8.769, 7.633], [5.925, 9.057, 10.176], [7.072, 8.589, 7.939], [4.584, 9.181, 6.038], [7.583, 0.56, 10.494], [4.629, 2.144, 12.418], [1.116, 0.447, 8.389], [3.853, 4.866, 11.863], [8.209, 4.13, 6.78], [3.106, 8.949, 5.361], [7.325, 9.44, 12.481], [0.41, 10.134, 12.234], [4.516, 7.329, 12.239], [6.164, 5.716, 10.661], [8.014, 2.541, 7.012], [8.266, 6.064, 8.68], [5.405, 1.725, 13.757], [0.682, 6.831, 7.555], [0.907, 7.991, 6.477], [2.873, 0.336, 11.766], [7.371, 9.477, 10.863], [1.533, 2.036, 8.374], [10.1, 1.028, 12.542], [8.243, 2.182, 8.584], [1.643, 5.161, 10.468], [2.145, 10.183, 7.396], [6.48, 2.259, 6.604], [1.69, 9.848, 11.284], [10.131, 0.107, 7.826], [10.202, 5.732, 6.899], [2.421, 3.575, 15.53], [7.892, 6.78, 6.187], [8.597, 5.654, 7.131], [3.987, 2.076, 7.414], [8.492, 9.428, 5.948], [8.837, 5.923, 11.032], [2.283, 4.439, 11.791], [3.843, 6.463, 9.826], [9.636, 1.806, 11.182], [5.31, 1.259, 7.045], [0.48, 10.253, 5.39], [3.808, 1.852, 9.866], [3.064, 2.584, 8.612], [1.26, 10.234, 9.805], [3.278, 9.234, 13.728], [2.675, 5.5, 9.247], [3.1, 7.898, 12.821], [7.38, 10.504, 13.729], [7.498, 10.082, 15.332], [0.458, 2.688, 19.103], [1.944, 9.413, 21.502], [9.036, 8.042, 17.296], [7.113, 8.768, 17.042], [6.06, 2.585, 17.624], [8.942, 9.413, 21.501], [5.518, 6.596, 19.195], [1.838, 6.654, 19.203], [3.694, 9.086, 23.315], [3.67, 5.935, 19.778], [9.136, 3.642, 14.13], [0.232, 0.146, 19.665], [1.94, 1.44, 21.301], [0.176, 4.247, 17.815], [0.126, 5.432, 19.673], [1.407, 0.422, 17.387], [5.443, 4.161, 21.501], [9.0, 0.19, 17.633], [8.944, 4.165, 21.504], [4.151, 3.515, 16.624], [4.551, 7.719, 17.837], [3.693, 1.394, 23.255], [0.192, 6.646, 23.266], [3.695, 10.526, 21.784], [7.145, 8.083, 19.158], [7.194, 6.645, 23.26], [1.944, 4.164, 21.5], [3.5, 2.39, 18.219], [7.24, 0.72, 19.691], [3.676, 10.574, 19.487], [5.47, 1.203, 18.926], [0.196, 3.835, 23.314], [7.213, 5.411, 19.639], [5.443, 7.94, 22.891], [0.192, 10.528, 21.786], [7.166, 4.471, 17.683], [7.192, 3.835, 23.316], [10.436, 2.784, 16.339], [0.192, 9.088, 23.314], [8.941, 1.441, 21.304], [3.554, 10.07, 16.204], [0.504, 3.536, 14.563], [10.508, 7.924, 19.376], [2.108, 8.468, 18.285], [9.104, 1.434, 19.199], [8.834, 6.864, 19.13], [8.942, 7.941, 22.892], [8.944, 6.692, 21.307], [3.695, 6.644, 23.263], [5.443, 2.689, 22.89], [5.441, 1.44, 21.305], [0.193, 1.394, 23.257], [1.95, 1.383, 19.046], [7.191, 9.086, 23.315], [0.488, 8.659, 15.894], [5.441, 6.688, 21.307], [1.89, 5.257, 17.81], [8.943, 2.689, 22.89], [1.942, 7.942, 22.895], [8.543, 3.03, 18.174], [5.715, 10.143, 17.745], [0.194, 5.28, 21.792], [5.444, 9.411, 21.499], [3.694, 5.278, 21.79], [7.194, 1.393, 23.262], [0.151, 9.324, 17.92], [7.194, 5.276, 21.789], [1.942, 6.692, 21.31], [1.943, 2.689, 22.887], [7.194, 10.527, 21.788], [3.693, 3.835, 23.315], [3.702, 9.371, 17.902], [5.513, 10.563, 13.82], [6.784, 6.608, 17.218], [5.763, 8.124, 15.486], [1.525, 4.677, 13.177], [4.091, 5.423, 15.538], [8.006, 5.101, 14.347], [8.558, 6.777, 14.691], [8.231, 1.974, 15.849], [4.656, 9.412, 14.922], [9.022, 0.486, 13.625], [9.084, 5.473, 17.608], [9.962, 7.094, 15.713], [0.55, 5.531, 15.589], [5.124, 4.95, 17.847], [1.569, 10.432, 15.024], [7.134, 4.206, 15.747], [7.032, 1.731, 13.606], [2.354, 5.513, 14.904], [5.133, 6.61, 16.349]]}, "run_times": ["melt and quench of 2 cells with the learned potential PET-MAD, 64 runs (164 atoms): 2,254 to 5,695 s each on 4 vCPUs (AMD EPYC, Intel Xeon).", "r²SCAN relaxation, 128 runs (164 atoms): 129 to 1,368 s each on 16 vCPUs (AMD EPYC, Intel Xeon).", "HSE06 single point, 4 runs (164 atoms): 398 to 776 s each on 16 vCPUs (AMD EPYC)."]}